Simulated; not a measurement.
{"material": "amorphous Al₀.₇P₀.₃O₁.₈ on GaN", "family": "amorphous insulators on GaN and silicon carbide", "design": {"channel": "GaN", "host": "Al", "guest": "P", "share": 0.3, "nitrogen": 0}, "what": "one periodic stack of amorphous Al₀.₇P₀.₃O₁.₈ and GaN(0001), with two interfaces", "formula": "Al31Ga120H18N120O88P13", "method": "Quenched from the melt with the learned potential PET-MAD, and partly relaxed in r²SCAN with the channel's inner planes held. The barriers use this stack's line-up, HSE06 edges for the channel, and dielectric-dependent PBE0 edges for the vibrating glass. The channel is two mirrored halves, whose backs are capped with hydrogen and face each other across a gap.", "check_against_measurements": {"summary": "Barriers for holes were compared with 18 photoemission values from three groups, mostly of simple oxides on GaN. A change of insulator within one group's values was 0.63 eV off, against 1.03 eV for predicting no change, but among the metal oxides alone it was hardly better than predicting no change. Barriers for electrons failed the same check (1.6 eV off, no better than no change), and oxynitrides, the interface's own dipole and the other properties are unchecked.", "properties": {"barrier for holes": {"bar": "missed, with an error in a change of 0.63 eV, where 0.5 was allowed and predicting no change gives 1.03", "least_change_taken_as_resolved": "0.65 eV"}}, "failed": {"barrier for electrons": "an error in a change of 1.63 eV, against a bar of 0.50 and 1.60 for predicting no change"}}, "caveats": ["The hybrid's gaps of these glasses can miss those of real films by about 2 eV either way. Silica's is 9.9 eV against a measured 8.9 (Afanas'ev and Stesmans, 2000), and MgO's barriers on GaN are 2.3 eV for holes and 0.1 for electrons, against a measured 1.2 and 2.8 (Supardan and colleagues, 2019)."], "caution": "Some of these results are doubtful; see the notes after them.", "against_photoemission": "This very pair wasn't compared. In the check's Al₂O₃ on GaN, the insulator's conduction edge over the channel's valence edge is 0.13 eV above the median of 3 series of measurements (whose values span 0.8 eV), and the barrier for holes is within 0.1 eV of the median of 2 series of measurements (whose values span 0.8 eV). This design may miss by another amount.", "quench_ps": 13.8, "barriers_ev": {"electrons": 4.048, "holes": 1.393}, "r2scan_gap_at_one_k_point_ev": 1.6, "largest_force_left_ev_angstrom": 0.083, "structure_from_learned_potential": {"lattice_angstrom": [[9.567, 5.524, 0.0], [-9.567, 5.524, 0.0], [0.0, 0.0, 46.112]], "sites_fractional": [["Ga", 0.9958, 0.4984, 0.6075], ["Ga", 0.1699, 0.838, 0.6039], ["Ga", 0.0076, 0.0133, 0.6068], ["Ga", 0.1673, 0.335, 0.6115], ["Ga", 0.3403, 0.672, 0.6109], ["Ga", 0.3325, 0.1668, 0.6096], ["Ga", 0.5005, 0.5036, 0.6068], ["Ga", 0.6757, 0.8318, 0.6064], ["Ga", 0.5038, 0.0015, 0.6072], ["Ga", 0.6698, 0.3323, 0.6101], ["Ga", 0.8295, 0.6587, 0.6059], ["Ga", 0.8312, 0.1631, 0.6077], ["N", 0.1685, 0.6678, 0.5962], ["N", 0.3367, 0.0003, 0.5938], ["N", 0.1721, 0.1761, 0.593], ["N", 0.331, 0.5031, 0.5957], ["N", 0.5074, 0.8344, 0.5954], ["N", 0.5021, 0.3346, 0.5967], ["N", 0.6692, 0.6669, 0.5916], ["N", 0.8342, 0.9996, 0.5931], ["N", 0.6677, 0.1681, 0.593], ["N", 0.831, 0.4956, 0.5927], ["N", 0.9996, 0.8352, 0.5968], ["N", 0.0003, 0.3328, 0.5961], ["Ga", 0.1673, 0.6657, 0.5522], ["Ga", 0.335, 0.0016, 0.5515], ["Ga", 0.168, 0.1691, 0.5519], ["Ga", 0.332, 0.4998, 0.5529], ["Ga", 0.5009, 0.8333, 0.5524], ["Ga", 0.5008, 0.3332, 0.5531], ["Ga", 0.6665, 0.6668, 0.5506], ["Ga", 0.8329, 0.0001, 0.5514], ["Ga", 0.6672, 0.1676, 0.5517], ["Ga", 0.8321, 0.4981, 0.5513], ["Ga", 0.999, 0.8338, 0.5519], ["Ga", 0.0006, 0.3325, 0.5529], ["N", 0.0, 0.5, 0.5383], ["N", 0.1667, 0.8333, 0.5383], ["N", 0.0, 0.0, 0.5383], ["N", 0.1667, 0.3333, 0.5383], ["N", 0.3333, 0.6667, 0.5383], ["N", 0.3333, 0.1667, 0.5383], ["N", 0.5, 0.5, 0.5383], ["N", 0.6667, 0.8333, 0.5383], ["N", 0.5, 0.0, 0.5383], ["N", 0.6667, 0.3333, 0.5383], ["N", 0.8333, 0.6667, 0.5383], ["N", 0.8333, 0.1667, 0.5383], ["Ga", 0.0, 0.5, 0.4958], ["Ga", 0.1667, 0.8333, 0.4958], ["Ga", 0.0, 0.0, 0.4958], ["Ga", 0.1667, 0.3333, 0.4958], ["Ga", 0.3333, 0.6667, 0.4958], ["Ga", 0.3333, 0.1667, 0.4958], ["Ga", 0.5, 0.5, 0.4958], ["Ga", 0.6667, 0.8333, 0.4958], ["Ga", 0.5, 0.0, 0.4958], ["Ga", 0.6667, 0.3333, 0.4958], ["Ga", 0.8333, 0.6667, 0.4958], ["Ga", 0.8333, 0.1667, 0.4958], ["N", 0.1667, 0.6667, 0.4819], ["N", 0.3333, 1.0, 0.4819], ["N", 0.1667, 0.1667, 0.4819], ["N", 0.3333, 0.5, 0.4819], ["N", 0.5, 0.8333, 0.4819], ["N", 0.5, 0.3333, 0.4819], ["N", 0.6667, 0.6667, 0.4819], ["N", 0.8333, 1.0, 0.4819], ["N", 0.6667, 0.1667, 0.4819], ["N", 0.8333, 0.5, 0.4819], ["N", 0.0, 0.8333, 0.4819], ["N", 1.0, 0.3333, 0.4819], ["Ga", 0.1667, 0.6667, 0.4395], ["Ga", 0.3333, 1.0, 0.4395], ["Ga", 0.1667, 0.1667, 0.4395], ["Ga", 0.3333, 0.5, 0.4395], ["Ga", 0.5, 0.8333, 0.4395], ["Ga", 0.5, 0.3333, 0.4395], ["Ga", 0.6667, 0.6667, 0.4395], ["Ga", 0.8333, 1.0, 0.4395], ["Ga", 0.6667, 0.1667, 0.4395], ["Ga", 0.8333, 0.5, 0.4395], ["Ga", 0.0, 0.8333, 0.4395], ["Ga", 1.0, 0.3333, 0.4395], ["N", 0.0, 0.5, 0.4256], ["N", 0.1667, 0.8333, 0.4256], ["N", 0.0, 0.0, 0.4256], ["N", 0.1667, 0.3333, 0.4256], ["N", 0.3333, 0.6667, 0.4256], ["N", 0.3333, 0.1667, 0.4256], ["N", 0.5, 0.5, 0.4256], ["N", 0.6667, 0.8333, 0.4256], ["N", 0.5, 0.0, 0.4256], ["N", 0.6667, 0.3333, 0.4256], ["N", 0.8333, 0.6667, 0.4256], ["N", 0.8333, 0.1667, 0.4256], ["Ga", 0.0, 0.5, 0.3832], ["Ga", 0.1667, 0.8333, 0.3832], ["Ga", 0.0, 0.0, 0.3832], ["Ga", 0.1667, 0.3333, 0.3832], ["Ga", 0.3333, 0.6667, 0.3832], ["Ga", 0.3333, 0.1667, 0.3832], ["Ga", 0.5, 0.5, 0.3832], ["Ga", 0.6667, 0.8333, 0.3832], ["Ga", 0.5, 0.0, 0.3832], ["Ga", 0.6667, 0.3333, 0.3832], ["Ga", 0.8333, 0.6667, 0.3832], ["Ga", 0.8333, 0.1667, 0.3832], ["N", 0.1667, 0.6667, 0.3693], ["N", 0.3333, 1.0, 0.3693], ["N", 0.1667, 0.1667, 0.3693], ["N", 0.3333, 0.5, 0.3693], ["N", 0.5, 0.8333, 0.3693], ["N", 0.5, 0.3333, 0.3693], ["N", 0.6667, 0.6667, 0.3693], ["N", 0.8333, 1.0, 0.3693], ["N", 0.6667, 0.1667, 0.3693], ["N", 0.8333, 0.5, 0.3693], ["N", 0.0, 0.8333, 0.3693], ["N", 1.0, 0.3333, 0.3693], ["H", 0.3333, 1.0, 0.3472], ["H", 0.1667, 0.1667, 0.3472], ["H", 0.3333, 0.5, 0.3472], ["H", 0.5, 0.8333, 0.3472], ["H", 0.6667, 0.6667, 0.3472], ["H", 0.6667, 0.1667, 0.3472], ["H", 0.8333, 0.5, 0.3472], ["H", 0.0, 0.8333, 0.3472], ["H", 1.0, 0.3333, 0.3472], ["Ga", 0.0011, 0.5027, 0.003], ["Ga", 0.167, 0.8337, 0.0027], ["Ga", 0.0012, 0.9973, 0.0005], ["Ga", 0.1668, 0.3373, 0.0028], ["Ga", 0.3409, 0.6712, 0.0016], ["Ga", 0.3333, 0.1659, 0.0016], ["Ga", 0.4976, 0.4949, 0.9989], ["Ga", 0.6689, 0.8429, 0.9978], ["Ga", 0.4991, 0.0058, 0.9998], ["Ga", 0.6705, 0.3417, 0.9996], ["Ga", 0.8356, 0.6668, 0.0006], ["Ga", 0.8414, 0.1759, 0.9971], ["N", 0.1719, 0.6689, 0.0143], ["N", 0.3331, 0.9996, 0.0153], ["N", 0.1657, 0.1664, 0.0135], ["N", 0.3381, 0.5024, 0.0153], ["N", 0.5054, 0.843, 0.014], ["N", 0.5005, 0.3322, 0.0143], ["N", 0.6666, 0.67, 0.0106], ["N", 0.8376, 0.006, 0.0123], ["N", 0.6712, 0.1721, 0.0115], ["N", 0.8345, 0.5043, 0.0156], ["N", 0.9988, 0.8323, 0.0155], ["N", 0.9986, 0.3342, 0.0155], ["Ga", 0.1678, 0.6668, 0.0568], ["Ga", 0.3339, 0.9999, 0.0571], ["Ga", 0.1664, 0.1663, 0.0564], ["Ga", 0.3346, 0.5005, 0.0568], ["Ga", 0.5012, 0.8351, 0.0562], ["Ga", 0.5004, 0.3336, 0.0564], ["Ga", 0.6663, 0.6673, 0.0551], ["Ga", 0.8338, 0.0012, 0.0554], ["Ga", 0.668, 0.1677, 0.0552], ["Ga", 0.8331, 0.5005, 0.0571], ["Ga", 0.9995, 0.833, 0.0572], ["Ga", 0.9989, 0.3324, 0.057], ["N", 0.0, 0.5, 0.0702], ["N", 0.1667, 0.8333, 0.0702], ["N", 0.0, 0.0, 0.0702], ["N", 0.1667, 0.3333, 0.0702], ["N", 0.3333, 0.6667, 0.0702], ["N", 0.3333, 0.1667, 0.0702], ["N", 0.5, 0.5, 0.0702], ["N", 0.6667, 0.8333, 0.0702], ["N", 0.5, 0.0, 0.0702], ["N", 0.6667, 0.3333, 0.0702], ["N", 0.8333, 0.6667, 0.0702], ["N", 0.8333, 0.1667, 0.0702], ["Ga", 0.0, 0.5, 0.1126], ["Ga", 0.1667, 0.8333, 0.1126], ["Ga", 0.0, 0.0, 0.1126], ["Ga", 0.1667, 0.3333, 0.1126], ["Ga", 0.3333, 0.6667, 0.1126], ["Ga", 0.3333, 0.1667, 0.1126], ["Ga", 0.5, 0.5, 0.1126], ["Ga", 0.6667, 0.8333, 0.1126], ["Ga", 0.5, 0.0, 0.1126], ["Ga", 0.6667, 0.3333, 0.1126], ["Ga", 0.8333, 0.6667, 0.1126], ["Ga", 0.8333, 0.1667, 0.1126], ["N", 0.1667, 0.6667, 0.1265], ["N", 0.3333, 1.0, 0.1265], ["N", 0.1667, 0.1667, 0.1265], ["N", 0.3333, 0.5, 0.1265], ["N", 0.5, 0.8333, 0.1265], ["N", 0.5, 0.3333, 0.1265], ["N", 0.6667, 0.6667, 0.1265], ["N", 0.8333, 1.0, 0.1265], ["N", 0.6667, 0.1667, 0.1265], ["N", 0.8333, 0.5, 0.1265], ["N", 0.0, 0.8333, 0.1265], ["N", 1.0, 0.3333, 0.1265], ["Ga", 0.1667, 0.6667, 0.169], ["Ga", 0.3333, 1.0, 0.169], ["Ga", 0.1667, 0.1667, 0.169], ["Ga", 0.3333, 0.5, 0.169], ["Ga", 0.5, 0.8333, 0.169], ["Ga", 0.5, 0.3333, 0.169], ["Ga", 0.6667, 0.6667, 0.169], ["Ga", 0.8333, 1.0, 0.169], ["Ga", 0.6667, 0.1667, 0.169], ["Ga", 0.8333, 0.5, 0.169], ["Ga", 0.0, 0.8333, 0.169], ["Ga", 1.0, 0.3333, 0.169], ["N", 0.0, 0.5, 0.1829], ["N", 0.1667, 0.8333, 0.1829], ["N", 0.0, 0.0, 0.1829], ["N", 0.1667, 0.3333, 0.1829], ["N", 0.3333, 0.6667, 0.1829], ["N", 0.3333, 0.1667, 0.1829], ["N", 0.5, 0.5, 0.1829], ["N", 0.6667, 0.8333, 0.1829], ["N", 0.5, 0.0, 0.1829], ["N", 0.6667, 0.3333, 0.1829], ["N", 0.8333, 0.6667, 0.1829], ["N", 0.8333, 0.1667, 0.1829], ["Ga", 0.0, 0.5, 0.2253], ["Ga", 0.1667, 0.8333, 0.2253], ["Ga", 0.0, 0.0, 0.2253], ["Ga", 0.1667, 0.3333, 0.2253], ["Ga", 0.3333, 0.6667, 0.2253], ["Ga", 0.3333, 0.1667, 0.2253], ["Ga", 0.5, 0.5, 0.2253], ["Ga", 0.6667, 0.8333, 0.2253], ["Ga", 0.5, 0.0, 0.2253], ["Ga", 0.6667, 0.3333, 0.2253], ["Ga", 0.8333, 0.6667, 0.2253], ["Ga", 0.8333, 0.1667, 0.2253], ["N", 0.1667, 0.6667, 0.2392], ["N", 0.3333, 1.0, 0.2392], ["N", 0.1667, 0.1667, 0.2392], ["N", 0.3333, 0.5, 0.2392], ["N", 0.5, 0.8333, 0.2392], ["N", 0.5, 0.3333, 0.2392], ["N", 0.6667, 0.6667, 0.2392], ["N", 0.8333, 1.0, 0.2392], ["N", 0.6667, 0.1667, 0.2392], ["N", 0.8333, 0.5, 0.2392], ["N", 0.0, 0.8333, 0.2392], ["N", 1.0, 0.3333, 0.2392], ["H", 0.3333, 1.0, 0.2613], ["H", 0.1667, 0.1667, 0.2613], ["H", 0.3333, 0.5, 0.2613], ["H", 0.5, 0.8333, 0.2613], ["H", 0.6667, 0.6667, 0.2613], ["H", 0.6667, 0.1667, 0.2613], ["H", 0.8333, 0.5, 0.2613], ["H", 0.0, 0.8333, 0.2613], ["H", 1.0, 0.3333, 0.2613], ["O", 0.182, 0.8849, 0.7232], ["O", 0.9072, 0.3769, 0.7589], ["Al", 0.6667, 0.9808, 0.7051], ["O", 0.4, 0.8757, 0.8182], ["Al", 0.7368, 0.5608, 0.8734], ["Al", 0.8412, 0.4949, 0.9397], ["O", 0.92, 0.0837, 0.9087], ["O", 0.7229, 0.4975, 0.9121], ["O", 0.3651, 0.981, 0.7582], ["O", 0.936, 0.4957, 0.6447], ["Al", 0.8056, 0.8736, 0.7344], ["Al", 0.2805, 0.6147, 0.8952], ["O", 0.6616, 0.1283, 0.6917], ["Al", 0.5131, 0.8113, 0.9354], ["P", 0.6556, 0.1456, 0.6588], ["O", 0.5718, 0.8532, 0.8504], ["Al", 0.2973, 0.8677, 0.893], ["P", 0.0182, 0.0919, 0.8839], ["O", 0.2903, 0.336, 0.8219], ["Al", 0.7884, 0.0411, 0.9343], ["O", 0.6881, 0.4691, 0.749], ["P", 0.67, 0.6482, 0.6572], ["P", 0.4054, 0.7402, 0.6801], ["O", 0.7544, 0.1481, 0.8615], ["P", 0.4871, 0.8012, 0.8222], ["P", 0.8991, 0.2422, 0.8489], ["O", 0.493, 0.36, 0.6722], ["O", 0.528, 0.5941, 0.6426], ["O", 0.4579, 0.4211, 0.9042], ["Al", 0.3155, 0.4831, 0.8054], ["Al", 0.2598, 0.5481, 0.7534], ["O", 0.1363, 0.8273, 0.9629], ["O", 0.9004, 0.2416, 0.816], ["O", 0.2555, 0.2803, 0.6953], ["O", 0.6676, 0.9379, 0.7409], ["O", 0.3001, 0.9791, 0.9202], ["O", 0.4751, 0.4268, 0.724], ["P", 0.7026, 0.5049, 0.8205], ["Al", 0.61, 0.9916, 0.8745], ["O", 0.6404, 0.6469, 0.8801], ["O", 0.3409, 0.8026, 0.6999], ["O", 0.317, 0.1255, 0.9627], ["Al", 0.2791, 0.0569, 0.7375], ["O", 0.1831, 0.3318, 0.6514], ["Al", 0.0188, 0.4762, 0.7301], ["O", 0.588, 0.8347, 0.7971], ["O", 0.3778, 0.5951, 0.6895], ["O", 0.0499, 0.9694, 0.6819], ["O", 0.775, 0.1227, 0.6464], ["O", 0.6651, 0.6338, 0.6892], ["O", 0.142, 0.6347, 0.7446], ["O", 0.4574, 0.4484, 0.9597], ["O", 0.6858, 0.4034, 0.962], ["O", 0.1313, 0.5282, 0.674], ["O", 0.5644, 0.8405, 0.6813], ["P", 0.0097, 0.8257, 0.9489], ["Al", 0.755, 0.3818, 0.771], ["Al", 0.0229, 0.8332, 0.877], ["O", 0.7652, 0.6497, 0.8334], ["P", 0.4151, 0.3136, 0.6998], ["O", 0.8094, 0.4828, 0.803], ["P", 0.0436, 0.0728, 0.7689], ["O", 0.6784, 0.2876, 0.6491], ["Al", 0.7045, 0.6027, 0.7252], ["O", 0.5146, 0.0296, 0.6468], ["O", 0.9631, 0.3937, 0.8585], ["O", 0.1694, 0.6646, 0.8803], ["O", 0.9554, 0.9438, 0.8701], ["O", 0.8781, 0.7597, 0.7204], ["O", 0.0162, 0.1945, 0.7672], ["Al", 0.2833, 0.8068, 0.737], ["O", 0.3548, 0.7344, 0.6484], ["O", 0.4727, 0.0141, 0.9593], ["Al", 0.0343, 0.3922, 0.9418], ["O", 0.7578, 0.5925, 0.643], ["O", 0.9049, 0.938, 0.7659], ["O", 0.8256, 0.9766, 0.701], ["O", 0.9928, 0.0785, 0.6429], ["O", 0.6384, 0.9649, 0.9112], ["Al", 0.0387, 0.8265, 0.7013], ["O", 0.8743, 0.1976, 0.956], ["P", 0.4978, 0.5669, 0.8936], ["O", 0.1674, 0.3775, 0.9648], ["P", 0.3993, 0.084, 0.9418], ["O", 0.5747, 0.4623, 0.8006], ["O", 0.371, 0.1004, 0.8171], ["O", 0.3852, 0.6447, 0.8229], ["P", 0.0091, 0.5539, 0.6737], ["O", 0.3939, 0.1743, 0.7117], ["O", 0.3735, 0.7816, 0.9117], ["Al", 0.2892, 0.1981, 0.8062], ["O", 0.4982, 0.6448, 0.9223], ["O", 0.1626, 0.4666, 0.7872], ["O", 0.3829, 0.5653, 0.8751], ["O", 0.6548, 0.7072, 0.7457], ["O", 0.45, 0.9898, 0.8717], ["O", 0.8795, 0.6783, 0.9583], ["Al", 0.9938, 0.3214, 0.7842], ["O", 0.1382, 0.086, 0.7434], ["Al", 0.4631, 0.1189, 0.7826], ["Al", 0.3463, 0.9699, 0.841], ["O", 0.3889, 0.2321, 0.7717], ["O", 0.3942, 0.5067, 0.7699], ["O", 0.5064, 0.2159, 0.9266], ["O", 0.6364, 0.2125, 0.779], ["O", 0.1953, 0.8976, 0.8642], ["O", 0.9749, 0.4871, 0.9641], ["O", 0.0193, 0.8274, 0.9164], ["O", 0.7544, 0.8128, 0.6477], ["O", 0.982, 0.9403, 0.9608], ["Al", 0.9927, 0.5334, 0.881], ["O", 0.661, 0.4136, 0.8489], ["O", 0.9173, 0.4767, 0.7004], ["O", 0.1661, 0.1576, 0.8917], ["O", 0.9367, 0.4432, 0.9145], ["O", 0.115, 0.0714, 0.7973], ["O", 0.3884, 0.7307, 0.7519], ["Al", 0.3333, 0.503, 0.947], ["O", 0.2636, 0.1047, 0.6445], ["O", 0.9964, 0.1842, 0.859], ["O", 0.1511, 0.4276, 0.7239], ["O", 0.3882, 0.6758, 0.9634], ["O", 0.6733, 0.8951, 0.9588], ["O", 0.0458, 0.7077, 0.6755], ["Al", 0.1634, 0.1545, 0.6642], ["Al", 0.8922, 0.9542, 0.6691], ["Al", 0.2179, 0.4322, 0.6866], ["O", 0.9246, 0.6464, 0.8742], ["Al", 0.5595, 0.3958, 0.9328], ["O", 0.1993, 0.4821, 0.9204], ["Al", 0.5603, 0.7843, 0.7606], ["Al", 0.5, 0.4219, 0.764]]}, "structure_after_r2scan": {"lattice_angstrom": [[9.567, 5.524, 0.0], [-9.567, 5.524, 0.0], [0.0, 0.0, 46.112]], "sites_fractional": [["Ga", 0.9947, 0.4981, 0.6078], ["Ga", 0.1694, 0.8389, 0.6053], ["Ga", 0.0056, 0.0119, 0.6073], ["Ga", 0.1663, 0.3338, 0.6116], ["Ga", 0.3382, 0.6712, 0.611], ["Ga", 0.3299, 0.1643, 0.6098], ["Ga", 0.498, 0.5023, 0.6065], ["Ga", 0.674, 0.8309, 0.6068], ["Ga", 0.5025, 0.0006, 0.6072], ["Ga", 0.6682, 0.3312, 0.6105], ["Ga", 0.8271, 0.6572, 0.6063], ["Ga", 0.8302, 0.1627, 0.6081], ["N", 0.1668, 0.668, 0.5962], ["N", 0.336, 0.9996, 0.5938], ["N", 0.1698, 0.1744, 0.5931], ["N", 0.3292, 0.5023, 0.5955], ["N", 0.5057, 0.8334, 0.5954], ["N", 0.5001, 0.333, 0.5968], ["N", 0.6677, 0.6662, 0.5917], ["N", 0.8327, 0.9991, 0.5933], ["N", 0.6669, 0.1677, 0.5931], ["N", 0.8291, 0.4949, 0.5928], ["N", 0.9978, 0.8338, 0.5968], ["N", 0.9992, 0.3323, 0.5961], ["Ga", 0.167, 0.666, 0.5526], ["Ga", 0.3347, 0.0012, 0.5517], ["Ga", 0.1677, 0.1689, 0.5521], ["Ga", 0.3315, 0.4997, 0.5529], ["Ga", 0.5009, 0.8332, 0.5526], ["Ga", 0.5005, 0.3328, 0.5533], ["Ga", 0.6666, 0.6669, 0.5508], ["Ga", 0.8327, 0.0001, 0.5517], ["Ga", 0.6672, 0.1676, 0.5519], ["Ga", 0.8318, 0.4981, 0.5516], ["Ga", 0.999, 0.8337, 0.5523], ["Ga", 0.0004, 0.3324, 0.5531], ["N", 0.0, 0.5, 0.5383], ["N", 0.1667, 0.8333, 0.5383], ["N", 0.0, 0.0, 0.5383], ["N", 0.1667, 0.3333, 0.5383], ["N", 0.3333, 0.6667, 0.5383], ["N", 0.3333, 0.1667, 0.5383], ["N", 0.5, 0.5, 0.5383], ["N", 0.6667, 0.8333, 0.5383], ["N", 0.5, 0.0, 0.5383], ["N", 0.6667, 0.3333, 0.5383], ["N", 0.8333, 0.6667, 0.5383], ["N", 0.8333, 0.1667, 0.5383], ["Ga", 0.0, 0.5, 0.4958], ["Ga", 0.1667, 0.8333, 0.4958], ["Ga", 0.0, 0.0, 0.4958], ["Ga", 0.1667, 0.3333, 0.4958], ["Ga", 0.3333, 0.6667, 0.4958], ["Ga", 0.3333, 0.1667, 0.4958], ["Ga", 0.5, 0.5, 0.4958], ["Ga", 0.6667, 0.8333, 0.4958], ["Ga", 0.5, 0.0, 0.4958], ["Ga", 0.6667, 0.3333, 0.4958], ["Ga", 0.8333, 0.6667, 0.4958], ["Ga", 0.8333, 0.1667, 0.4958], ["N", 0.1667, 0.6667, 0.4819], ["N", 0.3333, 1.0, 0.4819], ["N", 0.1667, 0.1667, 0.4819], ["N", 0.3333, 0.5, 0.4819], ["N", 0.5, 0.8333, 0.4819], ["N", 0.5, 0.3333, 0.4819], ["N", 0.6667, 0.6667, 0.4819], ["N", 0.8333, 1.0, 0.4819], ["N", 0.6667, 0.1667, 0.4819], ["N", 0.8333, 0.5, 0.4819], ["N", 0.0, 0.8333, 0.4819], ["N", 1.0, 0.3333, 0.4819], ["Ga", 0.1667, 0.6667, 0.4395], ["Ga", 0.3333, 1.0, 0.4395], ["Ga", 0.1667, 0.1667, 0.4395], ["Ga", 0.3333, 0.5, 0.4395], ["Ga", 0.5, 0.8333, 0.4395], ["Ga", 0.5, 0.3333, 0.4395], ["Ga", 0.6667, 0.6667, 0.4395], ["Ga", 0.8333, 1.0, 0.4395], ["Ga", 0.6667, 0.1667, 0.4395], ["Ga", 0.8333, 0.5, 0.4395], ["Ga", 0.0, 0.8333, 0.4395], ["Ga", 1.0, 0.3333, 0.4395], ["N", 0.0, 0.5, 0.4256], ["N", 0.1667, 0.8333, 0.4256], ["N", 0.0, 0.0, 0.4256], ["N", 0.1667, 0.3333, 0.4256], ["N", 0.3333, 0.6667, 0.4256], ["N", 0.3333, 0.1667, 0.4256], ["N", 0.5, 0.5, 0.4256], ["N", 0.6667, 0.8333, 0.4256], ["N", 0.5, 0.0, 0.4256], ["N", 0.6667, 0.3333, 0.4256], ["N", 0.8333, 0.6667, 0.4256], ["N", 0.8333, 0.1667, 0.4256], ["Ga", 0.0, 0.5, 0.3832], ["Ga", 0.1667, 0.8333, 0.3832], ["Ga", 0.0, 0.0, 0.3832], ["Ga", 0.1667, 0.3333, 0.3832], ["Ga", 0.3333, 0.6667, 0.3832], ["Ga", 0.3333, 0.1667, 0.3832], ["Ga", 0.5, 0.5, 0.3832], ["Ga", 0.6667, 0.8333, 0.3832], ["Ga", 0.5, 0.0, 0.3832], ["Ga", 0.6667, 0.3333, 0.3832], ["Ga", 0.8333, 0.6667, 0.3832], ["Ga", 0.8333, 0.1667, 0.3832], ["N", 0.1667, 0.6667, 0.3693], ["N", 0.3333, 1.0, 0.3693], ["N", 0.1667, 0.1667, 0.3693], ["N", 0.3333, 0.5, 0.3693], ["N", 0.5, 0.8333, 0.3693], ["N", 0.5, 0.3333, 0.3693], ["N", 0.6667, 0.6667, 0.3693], ["N", 0.8333, 1.0, 0.3693], ["N", 0.6667, 0.1667, 0.3693], ["N", 0.8333, 0.5, 0.3693], ["N", 0.0, 0.8333, 0.3693], ["N", 1.0, 0.3333, 0.3693], ["H", 0.3333, 1.0, 0.3472], ["H", 0.1667, 0.1667, 0.3472], ["H", 0.3333, 0.5, 0.3472], ["H", 0.5, 0.8333, 0.3472], ["H", 0.6667, 0.6667, 0.3472], ["H", 0.6667, 0.1667, 0.3472], ["H", 0.8333, 0.5, 0.3472], ["H", 0.0, 0.8333, 0.3472], ["H", 1.0, 0.3333, 0.3472], ["Ga", 0.9998, 0.5, 0.0027], ["Ga", 0.1659, 0.8316, 0.0026], ["Ga", 0.9998, 0.9944, 0.0001], ["Ga", 0.1653, 0.3347, 0.0028], ["Ga", 0.3398, 0.6686, 0.0014], ["Ga", 0.3325, 0.1636, 0.0013], ["Ga", 0.4962, 0.4921, 0.9988], ["Ga", 0.6674, 0.8402, 0.9977], ["Ga", 0.4978, 0.0031, 0.9997], ["Ga", 0.6695, 0.3394, 0.9997], ["Ga", 0.8344, 0.6643, 0.0005], ["Ga", 0.84, 0.1729, 0.9969], ["N", 0.1707, 0.6666, 0.0142], ["N", 0.332, 0.9974, 0.0154], ["N", 0.1648, 0.1639, 0.0133], ["N", 0.337, 0.5001, 0.0153], ["N", 0.5043, 0.8406, 0.014], ["N", 0.4994, 0.3299, 0.0144], ["N", 0.6655, 0.6677, 0.0107], ["N", 0.8366, 0.0035, 0.0122], ["N", 0.6701, 0.1697, 0.0115], ["N", 0.8336, 0.5024, 0.0156], ["N", 0.9978, 0.8302, 0.0156], ["N", 0.9971, 0.3316, 0.0155], ["Ga", 0.1676, 0.6665, 0.0566], ["Ga", 0.3337, 0.9997, 0.0569], ["Ga", 0.1662, 0.1659, 0.0561], ["Ga", 0.3344, 0.5002, 0.0567], ["Ga", 0.501, 0.8349, 0.0561], ["Ga", 0.5002, 0.3333, 0.0563], ["Ga", 0.6661, 0.667, 0.055], ["Ga", 0.8337, 0.0011, 0.0552], ["Ga", 0.6679, 0.1674, 0.0551], ["Ga", 0.833, 0.5004, 0.057], ["Ga", 0.9993, 0.8328, 0.0571], ["Ga", 0.9986, 0.3322, 0.0569], ["N", 0.0, 0.5, 0.0702], ["N", 0.1667, 0.8333, 0.0702], ["N", 0.0, 0.0, 0.0702], ["N", 0.1667, 0.3333, 0.0702], ["N", 0.3333, 0.6667, 0.0702], ["N", 0.3333, 0.1667, 0.0702], ["N", 0.5, 0.5, 0.0702], ["N", 0.6667, 0.8333, 0.0702], ["N", 0.5, 0.0, 0.0702], ["N", 0.6667, 0.3333, 0.0702], ["N", 0.8333, 0.6667, 0.0702], ["N", 0.8333, 0.1667, 0.0702], ["Ga", 0.0, 0.5, 0.1126], ["Ga", 0.1667, 0.8333, 0.1126], ["Ga", 0.0, 0.0, 0.1126], ["Ga", 0.1667, 0.3333, 0.1126], ["Ga", 0.3333, 0.6667, 0.1126], ["Ga", 0.3333, 0.1667, 0.1126], ["Ga", 0.5, 0.5, 0.1126], ["Ga", 0.6667, 0.8333, 0.1126], ["Ga", 0.5, 0.0, 0.1126], ["Ga", 0.6667, 0.3333, 0.1126], ["Ga", 0.8333, 0.6667, 0.1126], ["Ga", 0.8333, 0.1667, 0.1126], ["N", 0.1667, 0.6667, 0.1265], ["N", 0.3333, 1.0, 0.1265], ["N", 0.1667, 0.1667, 0.1265], ["N", 0.3333, 0.5, 0.1265], ["N", 0.5, 0.8333, 0.1265], ["N", 0.5, 0.3333, 0.1265], ["N", 0.6667, 0.6667, 0.1265], ["N", 0.8333, 1.0, 0.1265], ["N", 0.6667, 0.1667, 0.1265], ["N", 0.8333, 0.5, 0.1265], ["N", 0.0, 0.8333, 0.1265], ["N", 1.0, 0.3333, 0.1265], ["Ga", 0.1667, 0.6667, 0.169], ["Ga", 0.3333, 1.0, 0.169], ["Ga", 0.1667, 0.1667, 0.169], ["Ga", 0.3333, 0.5, 0.169], ["Ga", 0.5, 0.8333, 0.169], ["Ga", 0.5, 0.3333, 0.169], ["Ga", 0.6667, 0.6667, 0.169], ["Ga", 0.8333, 1.0, 0.169], ["Ga", 0.6667, 0.1667, 0.169], ["Ga", 0.8333, 0.5, 0.169], ["Ga", 0.0, 0.8333, 0.169], ["Ga", 1.0, 0.3333, 0.169], ["N", 0.0, 0.5, 0.1829], ["N", 0.1667, 0.8333, 0.1829], ["N", 0.0, 0.0, 0.1829], ["N", 0.1667, 0.3333, 0.1829], ["N", 0.3333, 0.6667, 0.1829], ["N", 0.3333, 0.1667, 0.1829], ["N", 0.5, 0.5, 0.1829], ["N", 0.6667, 0.8333, 0.1829], ["N", 0.5, 0.0, 0.1829], ["N", 0.6667, 0.3333, 0.1829], ["N", 0.8333, 0.6667, 0.1829], ["N", 0.8333, 0.1667, 0.1829], ["Ga", 0.0, 0.5, 0.2253], ["Ga", 0.1667, 0.8333, 0.2253], ["Ga", 0.0, 0.0, 0.2253], ["Ga", 0.1667, 0.3333, 0.2253], ["Ga", 0.3333, 0.6667, 0.2253], ["Ga", 0.3333, 0.1667, 0.2253], ["Ga", 0.5, 0.5, 0.2253], ["Ga", 0.6667, 0.8333, 0.2253], ["Ga", 0.5, 0.0, 0.2253], ["Ga", 0.6667, 0.3333, 0.2253], ["Ga", 0.8333, 0.6667, 0.2253], ["Ga", 0.8333, 0.1667, 0.2253], ["N", 0.1667, 0.6667, 0.2392], ["N", 0.3333, 1.0, 0.2392], ["N", 0.1667, 0.1667, 0.2392], ["N", 0.3333, 0.5, 0.2392], ["N", 0.5, 0.8333, 0.2392], ["N", 0.5, 0.3333, 0.2392], ["N", 0.6667, 0.6667, 0.2392], ["N", 0.8333, 1.0, 0.2392], ["N", 0.6667, 0.1667, 0.2392], ["N", 0.8333, 0.5, 0.2392], ["N", 0.0, 0.8333, 0.2392], ["N", 1.0, 0.3333, 0.2392], ["H", 0.3333, 1.0, 0.2613], ["H", 0.1667, 0.1667, 0.2613], ["H", 0.3333, 0.5, 0.2613], ["H", 0.5, 0.8333, 0.2613], ["H", 0.6667, 0.6667, 0.2613], ["H", 0.6667, 0.1667, 0.2613], ["H", 0.8333, 0.5, 0.2613], ["H", 0.0, 0.8333, 0.2613], ["H", 1.0, 0.3333, 0.2613], ["O", 0.171, 0.8751, 0.7237], ["O", 0.8973, 0.3652, 0.7589], ["Al", 0.6591, 0.9753, 0.7054], ["O", 0.3871, 0.8604, 0.8188], ["Al", 0.7307, 0.5509, 0.8731], ["Al", 0.837, 0.4882, 0.9395], ["O", 0.9126, 0.0751, 0.9084], ["O", 0.7181, 0.4901, 0.9123], ["O", 0.3553, 0.9697, 0.7582], ["O", 0.9294, 0.4908, 0.6445], ["Al", 0.7941, 0.8629, 0.7344], ["Al", 0.2763, 0.6062, 0.8949], ["O", 0.6563, 0.1243, 0.6918], ["Al", 0.5086, 0.8032, 0.935], ["P", 0.6523, 0.144, 0.6591], ["O", 0.5625, 0.8415, 0.8506], ["Al", 0.2904, 0.8584, 0.893], ["P", 0.0085, 0.0801, 0.8834], ["O", 0.277, 0.3215, 0.8219], ["Al", 0.7823, 0.0343, 0.9339], ["O", 0.6785, 0.4604, 0.7495], ["P", 0.6626, 0.6448, 0.6574], ["P", 0.3961, 0.7338, 0.6802], ["O", 0.744, 0.1393, 0.8616], ["P", 0.4771, 0.789, 0.8225], ["P", 0.8889, 0.2306, 0.8488], ["O", 0.4812, 0.3498, 0.6721], ["O", 0.5219, 0.5898, 0.6422], ["O", 0.4514, 0.41, 0.9044], ["Al", 0.304, 0.4695, 0.8056], ["Al", 0.2502, 0.5376, 0.7539], ["O", 0.1333, 0.8215, 0.963], ["O", 0.8873, 0.2322, 0.816], ["O", 0.2468, 0.2718, 0.6957], ["O", 0.6582, 0.93, 0.741], ["O", 0.2964, 0.9717, 0.9204], ["O", 0.4704, 0.4195, 0.7239], ["P", 0.6932, 0.4904, 0.8207], ["Al", 0.6013, 0.9817, 0.8743], ["O", 0.6339, 0.636, 0.8804], ["O", 0.3276, 0.7916, 0.7], ["O", 0.3152, 0.1202, 0.9626], ["Al", 0.2693, 0.0474, 0.738], ["O", 0.1821, 0.3256, 0.6512], ["Al", 0.0095, 0.4654, 0.7305], ["O", 0.5779, 0.8265, 0.7972], ["O", 0.3706, 0.5887, 0.689], ["O", 0.0423, 0.9604, 0.6823], ["O", 0.7751, 0.1263, 0.6468], ["O", 0.6528, 0.6279, 0.6891], ["O", 0.1299, 0.6244, 0.7448], ["O", 0.454, 0.4426, 0.9599], ["O", 0.6825, 0.3973, 0.9621], ["O", 0.1232, 0.5169, 0.673], ["O", 0.5547, 0.8358, 0.6817], ["P", 0.0066, 0.8192, 0.949], ["Al", 0.7449, 0.3706, 0.7708], ["Al", 0.0152, 0.822, 0.8771], ["O", 0.7561, 0.6359, 0.8333], ["P", 0.4062, 0.3045, 0.6999], ["O", 0.7998, 0.4684, 0.8031], ["P", 0.0341, 0.0619, 0.7689], ["O", 0.6712, 0.2848, 0.6495], ["Al", 0.6875, 0.59, 0.7253], ["O", 0.513, 0.0267, 0.6467], ["O", 0.9584, 0.3815, 0.8591], ["O", 0.1642, 0.6549, 0.8801], ["O", 0.9449, 0.9302, 0.8705], ["O", 0.8644, 0.7484, 0.72], ["O", 0.0086, 0.185, 0.7681], ["Al", 0.2716, 0.7961, 0.7374], ["O", 0.3473, 0.7305, 0.6484], ["O", 0.4691, 0.0072, 0.9594], ["Al", 0.0302, 0.386, 0.9414], ["O", 0.7535, 0.592, 0.6434], ["O", 0.8947, 0.9281, 0.7656], ["O", 0.817, 0.9695, 0.7012], ["O", 0.9871, 0.0728, 0.6436], ["O", 0.6317, 0.9562, 0.911], ["Al", 0.0275, 0.8157, 0.7019], ["O", 0.87, 0.191, 0.9558], ["P", 0.4909, 0.5552, 0.8936], ["O", 0.164, 0.3729, 0.9648], ["P", 0.3965, 0.0771, 0.9417], ["O", 0.5635, 0.4461, 0.8012], ["O", 0.3621, 0.0887, 0.817], ["O", 0.3783, 0.6319, 0.8229], ["P", 0.0017, 0.5441, 0.6738], ["O", 0.3845, 0.1652, 0.7119], ["O", 0.368, 0.7731, 0.9116], ["Al", 0.2784, 0.1849, 0.8062], ["O", 0.4903, 0.6345, 0.9221], ["O", 0.1521, 0.4566, 0.7876], ["O", 0.3762, 0.5529, 0.8749], ["O", 0.6426, 0.698, 0.7459], ["O", 0.4418, 0.9798, 0.8716], ["O", 0.8765, 0.6725, 0.9587], ["Al", 0.9834, 0.311, 0.7845], ["O", 0.1279, 0.0769, 0.7431], ["Al", 0.4532, 0.107, 0.7826], ["Al", 0.3367, 0.9587, 0.8411], ["O", 0.3773, 0.2184, 0.7714], ["O", 0.3817, 0.4913, 0.7701], ["O", 0.5048, 0.2084, 0.9266], ["O", 0.6259, 0.2016, 0.7787], ["O", 0.1871, 0.8873, 0.8644], ["O", 0.9709, 0.4805, 0.964], ["O", 0.0152, 0.8177, 0.9165], ["O", 0.7466, 0.81, 0.648], ["O", 0.98, 0.9349, 0.9606], ["Al", 0.9877, 0.5239, 0.8807], ["O", 0.6538, 0.401, 0.8494], ["O", 0.9098, 0.4628, 0.7001], ["O", 0.157, 0.1477, 0.8906], ["O", 0.9321, 0.4365, 0.9145], ["O", 0.1058, 0.0567, 0.7969], ["O", 0.3775, 0.7195, 0.7519], ["Al", 0.3296, 0.4971, 0.9468], ["O", 0.2516, 0.0912, 0.6437], ["O", 0.9823, 0.1669, 0.8579], ["O", 0.1438, 0.42, 0.7238], ["O", 0.3853, 0.6701, 0.9633], ["O", 0.6692, 0.8877, 0.9585], ["O", 0.0373, 0.697, 0.6765], ["Al", 0.1578, 0.1464, 0.6644], ["Al", 0.8865, 0.9481, 0.6697], ["Al", 0.2117, 0.4251, 0.6868], ["O", 0.9184, 0.6358, 0.8741], ["Al", 0.5558, 0.3882, 0.9328], ["O", 0.1948, 0.4751, 0.9203], ["Al", 0.5502, 0.7776, 0.7607], ["Al", 0.4894, 0.409, 0.7646]]}, "definitions": "The barrier for holes is the channel's valence edge less the insulator's, and that for electrons is the insulator's conduction edge less the channel's. By our own rule, the glass's valence edge passes over one filled level for every 20 anions, which in oxides usually puts it 0.2 to 0.7 eV under the highest, and with nitrogen can put it further. Its conduction edge passes over up to as many empty levels that are spread over fewer than ten atoms.", "notes_on_the_results": {"known_limit": "Against 12 measured cases on GaN and SiC, ten of this method's conduction edges were within about 0.8 eV, as often high as low. MgO's was about 3 eV too low, and that of an oxide of Al and Ti 1.5 eV too high. So a change in the barrier for electrons between insulators was no better than predicting none. "}, "run_times": ["r²SCAN and HSE06 on the channel's crystal (4 atoms): 11 s on 16 vCPUs (Intel Xeon).", "melt, quench and vibrations of the glass with PET-MAD, 6 runs (112 atoms): 2,508 to 2,716 s each on 4 vCPUs (AMD EPYC).", "r²SCAN relaxation of the glass in the DFT code, 6 runs (112 atoms): 93 to 296 s each on 16 vCPUs (AMD EPYC, Intel Xeon).", "levels of the glass in the DFT code, once with HSE06 and twice with dielectric-dependent PBE0, 6 runs (112 atoms): 156 to 320 s each on 16 vCPUs (AMD EPYC).", "melt and quench of the insulator on the channel with PET-MAD, 10 runs (300 atoms): 800 to 1,832 s each on 16 vCPUs (AMD EPYC, Intel Xeon).", "r²SCAN relaxation of the stack in the DFT code, 10 runs (390 atoms): 252 to 470 s each on 16 vCPUs (AMD EPYC, Intel Xeon)."]}